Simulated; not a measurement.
{"formula": "Ba3YMo2O9", "space_group": "Cm", "property": "altermagnetism and spin splitting", "method": {"name": "r²SCAN+U (U = 2.7 eV on Mo)", "program": "dft", "known_error": "Its classing of a given order agreed with a second analysis for all 137 antiferromagnets in our tests, so it is as sure as the calculated order and structure."}, "notes": ["These values belong to the calculated collinear order, which may well not be the real one, and another order would have others.", "The remaining notes are on the crystal's structure and ground state.", "The gap in r²SCAN+U may be too narrow, but a U on Mo or W can also open a gap in a crystal that is really a metal.", "r²SCAN+U can choose the wrong magnetic order, or give one to a crystal that really has none.", "With a U, an order of the d orbitals can distort a crystal far more than it really does."], "values": {"is_altermagnet": false, "largest_spin_moment_within_a_sphere_μB": 1.01}, "structure": {"cell": {"a": 10.206, "b": 5.887, "c": 7.222, "beta": 90.05}, "sites": [["Ba", "2a", 0, 0, 0], ["Ba", "2a", 0.3293, 0, 0.3373], ["Ba", "2a", 0.664, 0, 0.6736], ["Y", "2a", 0.9982, 0, 0.5045], ["Mo", "2a", 0.3306, 0, 0.8421], ["Mo", "2a", 0.664, 0, 0.164], ["O", "2a", 0.169, 0, 0.6811], ["O", "2a", 0.5115, 0, 0.0056], ["O", "2a", 0.8158, 0, 0.3196], ["O", "4b", 0.0826, 0.2643, 0.3204], ["O", "4b", 0.2501, 0.2487, 0.0067], ["O", "4b", 0.4074, 0.2371, 0.6832]], "relaxed_in": "r²SCAN+U (U = 2.7 eV on Mo)", "starting_structure": "a calculated one from the Alexandria database"}, "ground_state": {"method": "r²SCAN+U", "program": "dft", "energy_above_hull_meV_per_atom": 0, "magnetic_order": "antiferromagnetic"}, "notes_on_the_results": {"notes": ["In the calculated order, spins are opposed in 1/3 of the Mo1–Mo2 pairs at 4.12 Å and in 2/3 of the Mo1–Mo1 pairs at 5.89 Å. An element's sites are numbered as they come in the structure. The real crystal's pattern can be another.", "It isn't an altermagnet, since a translation takes one spin's atoms to the other's, which makes the two spins' bands the same at every k-point. None of the orders that were searched is one.", "The remaining notes are on the crystal's structure and ground state.", "The crystal's relaxation began in space group P-3m1 with 15 atoms in the primitive cell, and didn't keep that symmetry."]}}